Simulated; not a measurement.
{"formula": "ScAg2Zn", "space_group": "I-4m2", "property": "optical response and colour of a metal", "method": {"name": "r²SCAN", "program": "dft", "known_error": "In our tests on 21 metals, its reflectance near 633 nm missed the measured one by 4 percentage points in the median, but by 19 to 28 in copper, TiN and AuAl₂, and in an earlier test by 38 in VN."}, "notes": ["The spectrum is that of independent particles, without local fields or spin–orbit coupling. The free electrons' damping isn't calculated, but taken as 0.1 eV. The transitions between bands are smeared by 0.1 eV, and their lifetimes, which would smooth peaks and dips, are left out.", "A reflectance is a flat surface's at normal incidence, and the colour is that of its mirror reflection in daylight. They and ε are means over polarisations. The film is free-standing and has that mean ε, and the sunlight is AM1.5G. The sphere is far smaller than the wavelength, and a value for a range is a mean over photon energy. The dip is the lowest clear local minimum from 390 to 750 nm, and its place is only rough.", "r²SCAN puts the filled d bands of Ag too high, so any transitions from them begin too low, in a true metal by some tenths of an eV.", "The lowest plasmon is taken as the first energy at which ε₁ rises through zero with an ε₂ under 2, or under 5 if that zero is sharp. The strongest peak of energy loss can lie far higher. Over 8 eV ε₁ often grazes zero, so the plasmon can be many eV wide, and another zero could have counted. Its energy hasn't been tested against measurement."], "values": {"unscreened_plasma_energy_of_free_electrons_eV": 5.23, "least_unscreened_plasma_energy_over_polarisations_eV": 4.14, "polarisation_of_plasmon_and_onset": "across c", "lowest_plasmon_eV": 11.36, "interband_onset_eV": null, "reflectance_percent": {"450 nm": 43, "550 nm": 53, "633 nm": 59, "650 nm": 60}, "permittivity_at_633_nm": {"ε1": -5.1, "ε2": 11}, "dip_in_reflectance": {"wavelength_nm": 400, "reflectance_percent": 37}, "interband_ε2": {"0.5 eV": 56, "0.75 eV": 37, "1 eV": 34, "1.25 eV": 23, "1.5 eV": 16, "2 eV": 11, "3 eV": 9.0, "5 eV": 8.0}, "plasmonic_quality_−ε1/ε2_at_633_nm": 0.45, "colour_CIELAB": {"L*": 78, "a*": 2, "b*": 11, "C*": 11}, "sunlight_absorbed_by_an_opaque_piece_percent": 38, "daylight_through_a_10_nm_film_percent": 40, "width_of_hyperbolic_range_eV": 0.0, "absorption_of_a_small_sphere_in_water_um2_per_um3": {"400 to 700 nm": 25, "700 to 1350 nm": 5.2}, "mean_interband_ε2_from_800_to_2500_nm": 31}, "structure": {"cell": {"a": 4.309, "c": 7.528}, "sites": [["Sc", "2a", 0, 0, 0], ["Ag", "2b", 0, 0, 0.5], ["Ag", "2c", 0, 0.5, 0.25], ["Zn", "2d", 0, 0.5, 0.75]], "relaxed_in": "r²SCAN", "starting_structure": "a calculated one from the Alexandria database"}, "ground_state": {"method": "r²SCAN", "program": "dft", "energy_above_hull_meV_per_atom": 81, "magnetic_order": "none"}, "notes_on_the_results": {"notes": ["The free electrons' plasma energy is 5.23 eV (5.7 across c and 4.1 along c). The plasmon is given for light polarised across c, where the crystal conducts best. That polarisation's ε₁ first rises through zero at 2.89 eV, but with an ε₂ of 6.4 that is too damped to count as a plasmon. The lowest zero that is sharp, or has little loss, is the plasmon at 11.36 eV.", "Up to 8 eV, the mean ε₂ of the transitions between bands has local peaks of 13 at 3.4 eV and 9.8 at 4.6 eV. For light polarised across c, the ε₂ of the transitions between bands is already over 1 at 0.3 eV, the lowest energy that is looked at, so no onset is given. A clear window, in which it stays under 1 just above the plasmon, is looked for only where the plasmon lies under 5 eV.", "At 633 nm, by axis, ε is −8.6 + 9.8i across c and 1.8 + 14i along c. Depending on the polarisation, it reflects 65% across c and 46% along c, a contrast of 19 points.", "Between 0.5 and 5 eV, a small sphere of it in water absorbs with its most prominent peak at 4.12 eV, where its cross-section for each volume is 61 μm² per μm³ and ε is −1.8 + 5.9i for the polarisation that absorbs most. The sphere's plasmon needs ε₁ near −3.5 and a small ε₂.", "From 1.77 eV to 2.88 eV, ε₁ is negative for one polarisation and positive for another, and that is the widest of several such stretches. But to count as hyperbolic it has to be larger in size than ε₂ in both, and no such range is 0.05 eV wide. Within that stretch it comes nearest at 2.40 eV, where ε is −4.1 + 7.2i across c and 5.6 + 13i along c.", "The remaining notes are on the crystal's structure and ground state.", "Another structure of this formula, one built by analogy with a form of ScMgAg₂, in space group Fm-3m, lies 17 meV per atom below the crystal."]}, "run_times": {"this_property": ["r²SCAN single point with independent-particle optics (4 atoms, 800 k-points, 400-point k-mesh for the optics, 59 bands, k·p interpolation between the k-points): 28 s on 4 vCPUs (Intel Xeon)."]}}